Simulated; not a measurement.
{"formula": "Zr6AgAl", "space_group": "I4/mmm", "property": "Bader charges", "method": {"name": "r²SCAN, with Bader's analysis of the density", "program": "our DFT code", "known_error": "In our tests on over 100 crystals, our DFT code's and VASP's mean charges of an element differed by 0.01 e in the median, and by about 0.3 e at most, in perchlorates, where our DFT code's match a calculation with all the electrons."}, "notes": ["Sites are numbered by element in the order of the structure's list, and are given only where an element's atoms differ by 0.05 e or more.", "A Bader charge is not an oxidation state: in a salt it's usually smaller, and in an alloy it also counts how the atoms share the space.", "Our own script averages the atoms' charges, and gives any maximum of the density on a bond between two like atoms of a non-metal or metalloid to those atoms.", "Electrons between the atoms, as in an electride, count as an atom's unless the density has a maximum there."], "values": {"mean_charges_e": {"Zr": 0.37, "Ag": -1.28, "Al": -0.91}, "charges_of_unlike_sites_e": {"Zr1": 0.33, "Zr2": 0.38}, "mean_basin_volumes_Å3": {"Zr": 21.2, "Ag": 24.1, "Al": 22.8}}, "structure": {"cell": {"a": 4.536, "c": 16.913}, "sites": [["Zr", "4e", 0, 0, 0.2488], ["Zr", "8g", 0, 0.5, 0.117], ["Ag", "2a", 0, 0, 0], ["Al", "2b", 0, 0, 0.5]], "relaxed_in": "r²SCAN", "starting_structure": "a calculated one from the Alexandria database"}, "ground_state": {"method": "r²SCAN", "program": "our DFT code", "energy_above_hull_meV_per_atom": 89, "magnetic_order": "none"}, "run_times": {"this_property": ["Our DFT code, r²SCAN single point with Bader charges (8 atoms, 512 k-points): 13 s on 4 vCPUs (AMD EPYC)."]}}